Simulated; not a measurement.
{"formula": "BaTi5O11", "space_group": "P2_1/c", "property": "infrared spectrum", "method": {"name": "r²SCAN, from the harmonic vibrations at Γ and the Born charges", "program": "dft", "known_error": "In our tests of r²SCAN on 200 measured infrared and Raman lines of 41 crystals, half of the frequencies were within 1.6% and nine in ten within 7%, soft ones worst, but no intensity was compared with a measurement."}, "notes": ["By symmetry, the optical modes are 51Ag + 51Bg, seen in Raman spectra alone; and 50Au + 49Bu, seen in infrared spectra alone.", "Only a few kinds of bond are examined in naming a mode's motion, so it may also stretch others.", "The lines are at their harmonic, transverse frequencies. Stability away from Γ wasn't calculated. Intensities are areas, averaged over directions and for a mole of the formula as it's written. A relative one has the largest as 100, and is null where symmetry forbids the line. Brackets give the direction of the field that is absorbed. Only the main shares of the kinetic energy are given.", "The remaining notes are on the crystal's structure and ground state.", "In a wide-gap oxide of Ti, V, Nb, Ta, Mo or W, the gap in r²SCAN is typically 0 to 15% below the measured edge of absorption, by our tests."], "caution": "Some of these results are doubtful; see the notes after them.", "values": {"infrared_active_lines": 99, "strongest_line_cm-1": 212, "its_intensity_km_per_mol": 1872, "total_intensity_km_per_mol": 29856, "highest_polar_longitudinal_frequency_cm-1": 866, "lines": [{"frequency_cm-1": 56, "symmetry": "Ag", "relative_intensity": null, "raman_active": true, "kinetic_energy": "Ba 53%, Ti 35%"}, {"frequency_cm-1": 69, "symmetry": "Au (∥ b)", "relative_intensity": 0, "raman_active": false, "kinetic_energy": "Ba 80%, Ti 15%"}, {"frequency_cm-1": 69, "symmetry": "Bg", "relative_intensity": null, "raman_active": true, "kinetic_energy": "Ba 92%"}, {"frequency_cm-1": 72, "symmetry": "Ag", "relative_intensity": null, "raman_active": true, "kinetic_energy": "Ba 71%, Ti 20%"}, {"frequency_cm-1": 75, "symmetry": "Au (∥ b)", "relative_intensity": 0, "raman_active": false, "kinetic_energy": "Ba 69%, Ti 24%"}, {"frequency_cm-1": 78, "symmetry": "Bu (⊥ b)", "relative_intensity": 0, "raman_active": false, "kinetic_energy": "Ba 79%, Ti 15%"}, {"frequency_cm-1": 82, "symmetry": "Ag", "relative_intensity": null, "raman_active": true, "kinetic_energy": "Ti 56%, O 25%, Ba 19%"}, {"frequency_cm-1": 84, "symmetry": "Bg", "relative_intensity": null, "raman_active": true, "kinetic_energy": "Ba 87%"}, {"frequency_cm-1": 90, "symmetry": "Bu (⊥ b)", "relative_intensity": 2, "raman_active": false, "kinetic_energy": "Ba 63%, Ti 27%"}, {"frequency_cm-1": 90, "symmetry": "Bg", "relative_intensity": null, "raman_active": true, "kinetic_energy": "Ba 83%"}, {"frequency_cm-1": 91, "symmetry": "Ag", "relative_intensity": null, "raman_active": true, "kinetic_energy": "Ba 69%, Ti 26%"}, {"frequency_cm-1": 94, "symmetry": "Ag", "relative_intensity": null, "raman_active": true, "kinetic_energy": "Ti 52%, Ba 32%, O 16%"}, {"frequency_cm-1": 95, "symmetry": "Au (∥ b)", "relative_intensity": 1, "raman_active": false, "kinetic_energy": "Ba 63%, Ti 26%"}, {"frequency_cm-1": 99, "symmetry": "Ag", "relative_intensity": null, "raman_active": true, "kinetic_energy": "Ti 53%, Ba 35%"}, {"frequency_cm-1": 102, "symmetry": "Bg", "relative_intensity": null, "raman_active": true, "kinetic_energy": "Ti 81%"}, {"frequency_cm-1": 106, "symmetry": "Bu (⊥ b)", "relative_intensity": 25, "raman_active": false, "kinetic_energy": "Ti 41%, Ba 40%, O 19%"}, {"frequency_cm-1": 108, "symmetry": "Au (∥ b)", "relative_intensity": 14, "raman_active": false, "kinetic_energy": "Ti 81%"}, {"frequency_cm-1": 110, "symmetry": "Bu (⊥ b)", "relative_intensity": 10, "raman_active": false, "kinetic_energy": "Ti 58%, Ba 35%"}, {"frequency_cm-1": 119, "symmetry": "Ag", "relative_intensity": null, "raman_active": true, "kinetic_energy": "Ti 82%"}, {"frequency_cm-1": 120, "symmetry": "Bg", "relative_intensity": null, "raman_active": true, "kinetic_energy": "Ti 83%"}, {"frequency_cm-1": 127, "symmetry": "Ag", "relative_intensity": null, "raman_active": true, "kinetic_energy": "Ti 81%, O 17%"}, {"frequency_cm-1": 128, "symmetry": "Au (∥ b)", "relative_intensity": 2, "raman_active": false, "kinetic_energy": "Ti 60%, Ba 28%"}, {"frequency_cm-1": 130, "symmetry": "Bg", "relative_intensity": null, "raman_active": true, "kinetic_energy": "Ti 79%"}, {"frequency_cm-1": 131, "symmetry": "Bu (⊥ b)", "relative_intensity": 21, "raman_active": false, "kinetic_energy": "Ti 76%"}, {"frequency_cm-1": 135, "symmetry": "Bu (⊥ b)", "relative_intensity": 15, "raman_active": false, "kinetic_energy": "Ti 79%"}, {"frequency_cm-1": 135, "symmetry": "Ag", "relative_intensity": null, "raman_active": true, "kinetic_energy": "Ti 85%"}, {"frequency_cm-1": 136, "symmetry": "Au (∥ b)", "relative_intensity": 8, "raman_active": false, "kinetic_energy": "Ti 67%, O 25%"}, {"frequency_cm-1": 147, "symmetry": "Bg", "relative_intensity": null, "raman_active": true, "kinetic_energy": "Ti 87%"}, {"frequency_cm-1": 153, "symmetry": "Au (∥ b)", "relative_intensity": 0, "raman_active": false, "kinetic_energy": "Ti 81%"}, {"frequency_cm-1": 154, "symmetry": "Bg", "relative_intensity": null, "raman_active": true, "kinetic_energy": "Ti 84%"}, {"frequency_cm-1": 156, "symmetry": "Bu (⊥ b)", "relative_intensity": 0, "raman_active": false, "kinetic_energy": "Ti 67%, O 27%"}, {"frequency_cm-1": 165, "symmetry": "Au (∥ b)", "relative_intensity": 75, "raman_active": false, "kinetic_energy": "O 52%, Ti 45%"}, {"frequency_cm-1": 169, "symmetry": "Bu (⊥ b)", "relative_intensity": 70, "raman_active": false, "kinetic_energy": "Ti 55%, O 44%"}, {"frequency_cm-1": 170, "symmetry": "Bg", "relative_intensity": null, "raman_active": true, "kinetic_energy": "Ti 63%, O 36%"}, {"frequency_cm-1": 181, "symmetry": "Ag", "relative_intensity": null, "raman_active": true, "kinetic_energy": "O 61%, Ti 37%"}, {"frequency_cm-1": 183, "symmetry": "Ag", "relative_intensity": null, "raman_active": true, "kinetic_energy": "O 59%, Ti 41%"}, {"frequency_cm-1": 184, "symmetry": "Au (∥ b)", "relative_intensity": 22, "raman_active": false, "kinetic_energy": "Ti 62%, O 36%"}, {"frequency_cm-1": 187, "symmetry": "Bu (⊥ b)", "relative_intensity": 8, "raman_active": false, "kinetic_energy": "O 56%, Ti 43%"}, {"frequency_cm-1": 188, "symmetry": "Ag", "relative_intensity": null, "raman_active": true, "kinetic_energy": "O 61%, Ti 38%"}, {"frequency_cm-1": 191, "symmetry": "Bg", "relative_intensity": null, "raman_active": true, "kinetic_energy": "Ti 54%, O 44%"}, {"frequency_cm-1": 199, "symmetry": "Au (∥ b)", "relative_intensity": 0, "raman_active": false, "kinetic_energy": "Ti 53%, O 45%"}, {"frequency_cm-1": 199, "symmetry": "Bu (⊥ b)", "relative_intensity": 58, "raman_active": false, "kinetic_energy": "Ti 51%, O 49%"}, {"frequency_cm-1": 200, "symmetry": "Bg", "relative_intensity": null, "raman_active": true, "kinetic_energy": "O 77%, Ti 23%"}, {"frequency_cm-1": 204, "symmetry": "Au (∥ b)", "relative_intensity": 13, "raman_active": false, "kinetic_energy": "O 83%, Ti 16%"}, {"frequency_cm-1": 208, "symmetry": "Bg", "relative_intensity": null, "raman_active": true, "kinetic_energy": "O 57%, Ti 42%"}, {"frequency_cm-1": 210, "symmetry": "Ag", "relative_intensity": null, "raman_active": true, "kinetic_energy": "Ti 62%, O 36%"}, {"frequency_cm-1": 212, "symmetry": "Bu (⊥ b)", "relative_intensity": 100, "raman_active": false, "kinetic_energy": "O 58%, Ti 41%"}, {"frequency_cm-1": 217, "symmetry": "Ag", "relative_intensity": null, "raman_active": true, "kinetic_energy": "O 83%, Ti 17%"}, {"frequency_cm-1": 221, "symmetry": "Bg", "relative_intensity": null, "raman_active": true, "kinetic_energy": "O 67%, Ti 31%"}, {"frequency_cm-1": 223, "symmetry": "Bu (⊥ b)", "relative_intensity": 93, "raman_active": false, "kinetic_energy": "O 60%, Ti 39%"}, {"frequency_cm-1": 223, "symmetry": "Au (∥ b)", "relative_intensity": 35, "raman_active": false, "kinetic_energy": "O 53%, Ti 47%"}, {"frequency_cm-1": 233, "symmetry": "Au (∥ b)", "relative_intensity": 3, "raman_active": false, "kinetic_energy": "O 78%, Ti 22%"}, {"frequency_cm-1": 234, "symmetry": "Ag", "relative_intensity": null, "raman_active": true, "kinetic_energy": "O 68%, Ti 32%"}, {"frequency_cm-1": 240, "symmetry": "Bg", "relative_intensity": null, "raman_active": true, "kinetic_energy": "O 75%, Ti 25%"}, {"frequency_cm-1": 242, "symmetry": "Bu (⊥ b)", "relative_intensity": 76, "raman_active": false, "kinetic_energy": "O 71%, Ti 29%"}, {"frequency_cm-1": 243, "symmetry": "Bg", "relative_intensity": null, "raman_active": true, "kinetic_energy": "O 72%, Ti 28%"}, {"frequency_cm-1": 247, "symmetry": "Bu (⊥ b)", "relative_intensity": 24, "raman_active": false, "kinetic_energy": "O 72%, Ti 27%"}, {"frequency_cm-1": 250, "symmetry": "Ag", "relative_intensity": null, "raman_active": true, "kinetic_energy": "O 77%, Ti 22%"}, {"frequency_cm-1": 251, "symmetry": "Bg", "relative_intensity": null, "raman_active": true, "kinetic_energy": "O 58%, Ti 40%"}, {"frequency_cm-1": 252, "symmetry": "Au (∥ b)", "relative_intensity": 2, "raman_active": false, "kinetic_energy": "O 72%, Ti 28%"}, {"frequency_cm-1": 253, "symmetry": "Bu (⊥ b)", "relative_intensity": 12, "raman_active": false, "kinetic_energy": "O 79%, Ti 20%"}, {"frequency_cm-1": 255, "symmetry": "Ag", "relative_intensity": null, "raman_active": true, "kinetic_energy": "O 72%, Ti 27%"}, {"frequency_cm-1": 260, "symmetry": "Bg", "relative_intensity": null, "raman_active": true, "kinetic_energy": "O 77%, Ti 23%"}, {"frequency_cm-1": 261, "symmetry": "Ag", "relative_intensity": null, "raman_active": true, "kinetic_energy": "O 67%, Ti 33%"}, {"frequency_cm-1": 263, "symmetry": "Au (∥ b)", "relative_intensity": 0, "raman_active": false, "kinetic_energy": "O 91%"}, {"frequency_cm-1": 264, "symmetry": "Bu (⊥ b)", "relative_intensity": 2, "raman_active": false, "kinetic_energy": "O 69%, Ti 31%"}, {"frequency_cm-1": 265, "symmetry": "Au (∥ b)", "relative_intensity": 0, "raman_active": false, "kinetic_energy": "O 56%, Ti 44%"}, {"frequency_cm-1": 276, "symmetry": "Ag", "relative_intensity": null, "raman_active": true, "kinetic_energy": "O 73%, Ti 26%"}, {"frequency_cm-1": 279, "symmetry": "Au (∥ b)", "relative_intensity": 16, "raman_active": false, "kinetic_energy": "Ti 50%, O 49%"}, {"frequency_cm-1": 280, "symmetry": "Bu (⊥ b)", "relative_intensity": 24, "raman_active": false, "kinetic_energy": "O 63%, Ti 37%"}, {"frequency_cm-1": 282, "symmetry": "Bg", "relative_intensity": null, "raman_active": true, "kinetic_energy": "O 67%, Ti 33%"}, {"frequency_cm-1": 288, "symmetry": "Ag", "relative_intensity": null, "raman_active": true, "kinetic_energy": "Ti 51%, O 49%"}, {"frequency_cm-1": 289, "symmetry": "Bg", "relative_intensity": null, "raman_active": true, "kinetic_energy": "O 78%, Ti 22%"}, {"frequency_cm-1": 290, "symmetry": "Bu (⊥ b)", "relative_intensity": 21, "raman_active": false, "kinetic_energy": "O 70%, Ti 30%"}, {"frequency_cm-1": 290, "symmetry": "Au (∥ b)", "relative_intensity": 37, "raman_active": false, "kinetic_energy": "O 61%, Ti 39%"}, {"frequency_cm-1": 291, "symmetry": "Bg", "relative_intensity": null, "raman_active": true, "kinetic_energy": "O 75%, Ti 25%"}, {"frequency_cm-1": 294, "symmetry": "Au (∥ b)", "relative_intensity": 27, "raman_active": false, "kinetic_energy": "O 54%, Ti 45%"}, {"frequency_cm-1": 296, "symmetry": "Ag", "relative_intensity": null, "raman_active": true, "kinetic_energy": "O 62%, Ti 38%"}, {"frequency_cm-1": 296, "symmetry": "Au (∥ b)", "relative_intensity": 7, "raman_active": false, "kinetic_energy": "O 77%, Ti 23%"}, {"frequency_cm-1": 299, "symmetry": "Bg", "relative_intensity": null, "raman_active": true, "kinetic_energy": "O 77%, Ti 23%"}, {"frequency_cm-1": 301, "symmetry": "Bu (⊥ b)", "relative_intensity": 29, "raman_active": false, "kinetic_energy": "O 53%, Ti 46%"}, {"frequency_cm-1": 303, "symmetry": "Au (∥ b)", "relative_intensity": 6, "raman_active": false, "kinetic_energy": "Ti 52%, O 48%"}, {"frequency_cm-1": 304, "symmetry": "Bg", "relative_intensity": null, "raman_active": true, "kinetic_energy": "O 83%, Ti 17%"}, {"frequency_cm-1": 305, "symmetry": "Ag", "relative_intensity": null, "raman_active": true, "kinetic_energy": "O 70%, Ti 30%"}, {"frequency_cm-1": 312, "symmetry": "Bu (⊥ b)", "relative_intensity": 7, "raman_active": false, "kinetic_energy": "O 77%, Ti 23%"}, {"frequency_cm-1": 317, "symmetry": "Bg", "relative_intensity": null, "raman_active": true, "kinetic_energy": "O 60%, Ti 39%"}, {"frequency_cm-1": 318, "symmetry": "Au (∥ b)", "relative_intensity": 0, "raman_active": false, "kinetic_energy": "O 84%, Ti 16%"}, {"frequency_cm-1": 319, "symmetry": "Ag", "relative_intensity": null, "raman_active": true, "kinetic_energy": "O 77%, Ti 22%"}, {"frequency_cm-1": 324, "symmetry": "Au (∥ b)", "relative_intensity": 9, "raman_active": false, "kinetic_energy": "O 78%, Ti 22%"}, {"frequency_cm-1": 325, "symmetry": "Bg", "relative_intensity": null, "raman_active": true, "kinetic_energy": "O 72%, Ti 28%"}, {"frequency_cm-1": 332, "symmetry": "Bu (⊥ b)", "relative_intensity": 80, "raman_active": false, "kinetic_energy": "O 77%, Ti 23%"}, {"frequency_cm-1": 333, "symmetry": "Bg", "relative_intensity": null, "raman_active": true, "kinetic_energy": "O 60%, Ti 39%"}, {"frequency_cm-1": 336, "symmetry": "Bu (⊥ b)", "relative_intensity": 2, "raman_active": false, "kinetic_energy": "O 81%, Ti 19%"}, {"frequency_cm-1": 340, "symmetry": "Ag", "relative_intensity": null, "raman_active": true, "kinetic_energy": "O 90%"}, {"frequency_cm-1": 346, "symmetry": "Au (∥ b)", "relative_intensity": 3, "raman_active": false, "kinetic_energy": "O 61%, Ti 39%", "motion": "stretches Ti–O"}, {"frequency_cm-1": 346, "symmetry": "Ag", "relative_intensity": null, "raman_active": true, "kinetic_energy": "O 81%, Ti 19%"}, {"frequency_cm-1": 350, "symmetry": "Bu (⊥ b)", "relative_intensity": 65, "raman_active": false, "kinetic_energy": "O 87%"}, {"frequency_cm-1": 353, "symmetry": "Bg", "relative_intensity": null, "raman_active": true, "kinetic_energy": "O 70%, Ti 30%", "motion": "stretches Ti–O"}, {"frequency_cm-1": 355, "symmetry": "Ag", "relative_intensity": null, "raman_active": true, "kinetic_energy": "O 74%, Ti 26%"}, {"frequency_cm-1": 355, "symmetry": "Au (∥ b)", "relative_intensity": 1, "raman_active": false, "kinetic_energy": "O 79%, Ti 21%"}, {"frequency_cm-1": 358, "symmetry": "Bu (⊥ b)", "relative_intensity": 28, "raman_active": false, "kinetic_energy": "O 70%, Ti 30%"}, {"frequency_cm-1": 358, "symmetry": "Au (∥ b)", "relative_intensity": 14, "raman_active": false, "kinetic_energy": "O 59%, Ti 41%"}, {"frequency_cm-1": 366, "symmetry": "Bg", "relative_intensity": null, "raman_active": true, "kinetic_energy": "O 82%, Ti 18%"}, {"frequency_cm-1": 367, "symmetry": "Ag", "relative_intensity": null, "raman_active": true, "kinetic_energy": "O 57%, Ti 42%"}, {"frequency_cm-1": 370, "symmetry": "Bu (⊥ b)", "relative_intensity": 0, "raman_active": false, "kinetic_energy": "O 73%, Ti 27%"}, {"frequency_cm-1": 375, "symmetry": "Bg", "relative_intensity": null, "raman_active": true, "kinetic_energy": "O 53%, Ti 47%"}, {"frequency_cm-1": 376, "symmetry": "Au (∥ b)", "relative_intensity": 21, "raman_active": false, "kinetic_energy": "O 84%, Ti 16%"}, {"frequency_cm-1": 378, "symmetry": "Bu (⊥ b)", "relative_intensity": 5, "raman_active": false, "kinetic_energy": "O 87%"}, {"frequency_cm-1": 381, "symmetry": "Ag", "relative_intensity": null, "raman_active": true, "kinetic_energy": "O 80%, Ti 20%"}, {"frequency_cm-1": 384, "symmetry": "Au (∥ b)", "relative_intensity": 0, "raman_active": false, "kinetic_energy": "O 83%, Ti 17%"}, {"frequency_cm-1": 385, "symmetry": "Bg", "relative_intensity": null, "raman_active": true, "kinetic_energy": "O 85%", "motion": "stretches Ti–O"}, {"frequency_cm-1": 389, "symmetry": "Ag", "relative_intensity": null, "raman_active": true, "kinetic_energy": "O 70%, Ti 30%"}, {"frequency_cm-1": 390, "symmetry": "Bu (⊥ b)", "relative_intensity": 43, "raman_active": false, "kinetic_energy": "O 64%, Ti 36%"}, {"frequency_cm-1": 391, "symmetry": "Ag", "relative_intensity": null, "raman_active": true, "kinetic_energy": "O 85%, Ti 15%"}, {"frequency_cm-1": 397, "symmetry": "Bu (⊥ b)", "relative_intensity": 3, "raman_active": false, "kinetic_energy": "O 72%, Ti 28%"}, {"frequency_cm-1": 400, "symmetry": "Bg", "relative_intensity": null, "raman_active": true, "kinetic_energy": "O 63%, Ti 36%"}, {"frequency_cm-1": 407, "symmetry": "Ag", "relative_intensity": null, "raman_active": true, "kinetic_energy": "O 85%, Ti 15%", "motion": "stretches Ti–O"}, {"frequency_cm-1": 410, "symmetry": "Au (∥ b)", "relative_intensity": 0, "raman_active": false, "kinetic_energy": "O 72%, Ti 28%"}, {"frequency_cm-1": 411, "symmetry": "Bu (⊥ b)", "relative_intensity": 15, "raman_active": false, "kinetic_energy": "O 65%, Ti 35%"}, {"frequency_cm-1": 414, "symmetry": "Au (∥ b)", "relative_intensity": 13, "raman_active": false, "kinetic_energy": "O 77%, Ti 23%", "motion": "stretches Ti–O"}, {"frequency_cm-1": 414, "symmetry": "Bg", "relative_intensity": null, "raman_active": true, "kinetic_energy": "O 75%, Ti 25%"}, {"frequency_cm-1": 418, "symmetry": "Ag", "relative_intensity": null, "raman_active": true, "kinetic_energy": "O 68%, Ti 32%", "motion": "stretches Ti–O"}, {"frequency_cm-1": 419, "symmetry": "Bg", "relative_intensity": null, "raman_active": true, "kinetic_energy": "O 81%, Ti 19%", "motion": "stretches Ti–O"}, {"frequency_cm-1": 422, "symmetry": "Au (∥ b)", "relative_intensity": 3, "raman_active": false, "kinetic_energy": "O 78%, Ti 22%", "motion": "stretches Ti–O"}, {"frequency_cm-1": 424, "symmetry": "Bu (⊥ b)", "relative_intensity": 2, "raman_active": false, "kinetic_energy": "O 81%, Ti 19%"}, {"frequency_cm-1": 427, "symmetry": "Ag", "relative_intensity": null, "raman_active": true, "kinetic_energy": "O 80%, Ti 20%"}, {"frequency_cm-1": 428, "symmetry": "Bu (⊥ b)", "relative_intensity": 16, "raman_active": false, "kinetic_energy": "O 65%, Ti 35%"}, {"frequency_cm-1": 432, "symmetry": "Au (∥ b)", "relative_intensity": 59, "raman_active": false, "kinetic_energy": "O 61%, Ti 39%", "motion": "stretches Ti–O"}, {"frequency_cm-1": 433, "symmetry": "Bg", "relative_intensity": null, "raman_active": true, "kinetic_energy": "O 80%, Ti 20%", "motion": "stretches Ti–O"}, {"frequency_cm-1": 434, "symmetry": "Ag", "relative_intensity": null, "raman_active": true, "kinetic_energy": "O 79%, Ti 21%", "motion": "stretches Ti–O"}, {"frequency_cm-1": 440, "symmetry": "Bu (⊥ b)", "relative_intensity": 2, "raman_active": false, "kinetic_energy": "O 78%, Ti 22%", "motion": "stretches Ti–O"}, {"frequency_cm-1": 454, "symmetry": "Au (∥ b)", "relative_intensity": 0, "raman_active": false, "kinetic_energy": "O 70%, Ti 30%", "motion": "stretches Ti–O"}, {"frequency_cm-1": 458, "symmetry": "Ag", "relative_intensity": null, "raman_active": true, "kinetic_energy": "O 75%, Ti 25%"}, {"frequency_cm-1": 459, "symmetry": "Bg", "relative_intensity": null, "raman_active": true, "kinetic_energy": "O 83%, Ti 17%", "motion": "stretches Ti–O"}, {"frequency_cm-1": 472, "symmetry": "Au (∥ b)", "relative_intensity": 0, "raman_active": false, "kinetic_energy": "O 88%", "motion": "stretches Ti–O"}, {"frequency_cm-1": 474, "symmetry": "Bu (⊥ b)", "relative_intensity": 31, "raman_active": false, "kinetic_energy": "O 86%", "motion": "stretches Ti–O"}, {"frequency_cm-1": 475, "symmetry": "Au (∥ b)", "relative_intensity": 47, "raman_active": false, "kinetic_energy": "O 87%", "motion": "stretches Ti–O"}, {"frequency_cm-1": 478, "symmetry": "Bu (⊥ b)", "relative_intensity": 8, "raman_active": false, "kinetic_energy": "O 62%, Ti 38%", "motion": "stretches Ti–O"}, {"frequency_cm-1": 478, "symmetry": "Bg", "relative_intensity": null, "raman_active": true, "kinetic_energy": "O 93%", "motion": "stretches Ti–O"}, {"frequency_cm-1": 484, "symmetry": "Au (∥ b)", "relative_intensity": 20, "raman_active": false, "kinetic_energy": "O 82%, Ti 18%"}, {"frequency_cm-1": 486, "symmetry": "Bg", "relative_intensity": null, "raman_active": true, "kinetic_energy": "O 80%, Ti 20%"}, {"frequency_cm-1": 486, "symmetry": "Bu (⊥ b)", "relative_intensity": 3, "raman_active": false, "kinetic_energy": "O 90%", "motion": "stretches Ti–O"}, {"frequency_cm-1": 488, "symmetry": "Ag", "relative_intensity": null, "raman_active": true, "kinetic_energy": "O 93%", "motion": "stretches Ti–O"}, {"frequency_cm-1": 493, "symmetry": "Ag", "relative_intensity": null, "raman_active": true, "kinetic_energy": "O 84%, Ti 16%", "motion": "stretches Ti–O"}, {"frequency_cm-1": 498, "symmetry": "Au (∥ b)", "relative_intensity": 0, "raman_active": false, "kinetic_energy": "O 82%, Ti 18%", "motion": "stretches Ti–O"}, {"frequency_cm-1": 499, "symmetry": "Bg", "relative_intensity": null, "raman_active": true, "kinetic_energy": "O 80%, Ti 20%", "motion": "stretches Ti–O"}, {"frequency_cm-1": 503, "symmetry": "Bg", "relative_intensity": null, "raman_active": true, "kinetic_energy": "O 94%"}, {"frequency_cm-1": 503, "symmetry": "Bu (⊥ b)", "relative_intensity": 8, "raman_active": false, "kinetic_energy": "O 91%", "motion": "stretches Ti–O"}, {"frequency_cm-1": 505, "symmetry": "Au (∥ b)", "relative_intensity": 25, "raman_active": false, "kinetic_energy": "O 80%, Ti 20%"}, {"frequency_cm-1": 511, "symmetry": "Au (∥ b)", "relative_intensity": 2, "raman_active": false, "kinetic_energy": "O 86%", "motion": "stretches Ti–O"}, {"frequency_cm-1": 513, "symmetry": "Ag", "relative_intensity": null, "raman_active": true, "kinetic_energy": "O 63%, Ti 37%"}, {"frequency_cm-1": 515, "symmetry": "Bg", "relative_intensity": null, "raman_active": true, "kinetic_energy": "O 83%, Ti 17%", "motion": "stretches Ti–O"}, {"frequency_cm-1": 516, "symmetry": "Bu (⊥ b)", "relative_intensity": 0, "raman_active": false, "kinetic_energy": "O 89%", "motion": "stretches Ti–O"}, {"frequency_cm-1": 519, "symmetry": "Ag", "relative_intensity": null, "raman_active": true, "kinetic_energy": "O 85%", "motion": "stretches Ti–O"}, {"frequency_cm-1": 521, "symmetry": "Au (∥ b)", "relative_intensity": 0, "raman_active": false, "kinetic_energy": "O 92%", "motion": "stretches Ti–O"}, {"frequency_cm-1": 522, "symmetry": "Ag", "relative_intensity": null, "raman_active": true, "kinetic_energy": "O 82%, Ti 18%", "motion": "stretches Ti–O"}, {"frequency_cm-1": 526, "symmetry": "Bg", "relative_intensity": null, "raman_active": true, "kinetic_energy": "O 87%", "motion": "stretches Ti–O"}, {"frequency_cm-1": 527, "symmetry": "Bu (⊥ b)", "relative_intensity": 9, "raman_active": false, "kinetic_energy": "O 70%, Ti 30%", "motion": "stretches Ti–O"}, {"frequency_cm-1": 534, "symmetry": "Ag", "relative_intensity": null, "raman_active": true, "kinetic_energy": "O 88%", "motion": "stretches Ti–O"}, {"frequency_cm-1": 537, "symmetry": "Bu (⊥ b)", "relative_intensity": 33, "raman_active": false, "kinetic_energy": "O 85%, Ti 15%", "motion": "stretches Ti–O"}, {"frequency_cm-1": 538, "symmetry": "Ag", "relative_intensity": null, "raman_active": true, "kinetic_energy": "O 68%, Ti 32%", "motion": "stretches Ti–O"}, {"frequency_cm-1": 539, "symmetry": "Bg", "relative_intensity": null, "raman_active": true, "kinetic_energy": "O 73%, Ti 27%", "motion": "stretches Ti–O"}, {"frequency_cm-1": 542, "symmetry": "Au (∥ b)", "relative_intensity": 6, "raman_active": false, "kinetic_energy": "O 80%, Ti 20%", "motion": "stretches Ti–O"}, {"frequency_cm-1": 546, "symmetry": "Bg", "relative_intensity": null, "raman_active": true, "kinetic_energy": "O 79%, Ti 21%", "motion": "stretches Ti–O"}, {"frequency_cm-1": 547, "symmetry": "Ag", "relative_intensity": null, "raman_active": true, "kinetic_energy": "O 80%, Ti 20%", "motion": "stretches Ti–O"}, {"frequency_cm-1": 550, "symmetry": "Bu (⊥ b)", "relative_intensity": 12, "raman_active": false, "kinetic_energy": "O 91%", "motion": "stretches Ti–O"}, {"frequency_cm-1": 556, "symmetry": "Ag", "relative_intensity": null, "raman_active": true, "kinetic_energy": "O 87%", "motion": "stretches Ti–O"}, {"frequency_cm-1": 562, "symmetry": "Bu (⊥ b)", "relative_intensity": 8, "raman_active": false, "kinetic_energy": "O 73%, Ti 27%", "motion": "stretches Ti–O"}, {"frequency_cm-1": 567, "symmetry": "Bg", "relative_intensity": null, "raman_active": true, "kinetic_energy": "O 93%", "motion": "stretches Ti–O"}, {"frequency_cm-1": 570, "symmetry": "Au (∥ b)", "relative_intensity": 0, "raman_active": false, "kinetic_energy": "O 94%", "motion": "stretches Ti–O"}, {"frequency_cm-1": 587, "symmetry": "Ag", "relative_intensity": null, "raman_active": true, "kinetic_energy": "O 86%", "motion": "stretches Ti–O"}, {"frequency_cm-1": 591, "symmetry": "Bg", "relative_intensity": null, "raman_active": true, "kinetic_energy": "O 85%, Ti 15%", "motion": "stretches Ti–O"}, {"frequency_cm-1": 591, "symmetry": "Bu (⊥ b)", "relative_intensity": 13, "raman_active": false, "kinetic_energy": "O 75%, Ti 25%", "motion": "stretches Ti–O"}, {"frequency_cm-1": 596, "symmetry": "Au (∥ b)", "relative_intensity": 0, "raman_active": false, "kinetic_energy": "O 78%, Ti 22%", "motion": "stretches Ti–O"}, {"frequency_cm-1": 620, "symmetry": "Au (∥ b)", "relative_intensity": 6, "raman_active": false, "kinetic_energy": "O 80%, Ti 20%", "motion": "stretches Ti–O"}, {"frequency_cm-1": 630, "symmetry": "Bu (⊥ b)", "relative_intensity": 5, "raman_active": false, "kinetic_energy": "O 80%, Ti 20%", "motion": "stretches Ti–O"}, {"frequency_cm-1": 632, "symmetry": "Bg", "relative_intensity": null, "raman_active": true, "kinetic_energy": "O 74%, Ti 26%", "motion": "stretches Ti–O"}, {"frequency_cm-1": 644, "symmetry": "Ag", "relative_intensity": null, "raman_active": true, "kinetic_energy": "O 77%, Ti 23%", "motion": "stretches Ti–O"}, {"frequency_cm-1": 650, "symmetry": "Bu (⊥ b)", "relative_intensity": 15, "raman_active": false, "kinetic_energy": "O 76%, Ti 24%", "motion": "stretches Ti–O"}, {"frequency_cm-1": 657, "symmetry": "Au (∥ b)", "relative_intensity": 7, "raman_active": false, "kinetic_energy": "O 74%, Ti 26%", "motion": "stretches Ti–O"}, {"frequency_cm-1": 669, "symmetry": "Ag", "relative_intensity": null, "raman_active": true, "kinetic_energy": "O 78%, Ti 22%", "motion": "stretches Ti–O"}, {"frequency_cm-1": 672, "symmetry": "Bg", "relative_intensity": null, "raman_active": true, "kinetic_energy": "O 78%, Ti 22%", "motion": "stretches Ti–O"}, {"frequency_cm-1": 684, "symmetry": "Bu (⊥ b)", "relative_intensity": 1, "raman_active": false, "kinetic_energy": "O 93%", "motion": "stretches Ti–O"}, {"frequency_cm-1": 700, "symmetry": "Au (∥ b)", "relative_intensity": 16, "raman_active": false, "kinetic_energy": "O 88%", "motion": "stretches Ti–O"}, {"frequency_cm-1": 705, "symmetry": "Bg", "relative_intensity": null, "raman_active": true, "kinetic_energy": "O 87%", "motion": "stretches Ti–O"}, {"frequency_cm-1": 711, "symmetry": "Au (∥ b)", "relative_intensity": 7, "raman_active": false, "kinetic_energy": "O 89%", "motion": "stretches Ti–O"}, {"frequency_cm-1": 722, "symmetry": "Ag", "relative_intensity": null, "raman_active": true, "kinetic_energy": "O 97%", "motion": "stretches Ti–O"}, {"frequency_cm-1": 729, "symmetry": "Bg", "relative_intensity": null, "raman_active": true, "kinetic_energy": "O 92%", "motion": "stretches Ti–O"}, {"frequency_cm-1": 731, "symmetry": "Bu (⊥ b)", "relative_intensity": 6, "raman_active": false, "kinetic_energy": "O 94%", "motion": "stretches Ti–O"}, {"frequency_cm-1": 731, "symmetry": "Ag", "relative_intensity": null, "raman_active": true, "kinetic_energy": "O 95%", "motion": "stretches Ti–O"}, {"frequency_cm-1": 734, "symmetry": "Bu (⊥ b)", "relative_intensity": 22, "raman_active": false, "kinetic_energy": "O 95%", "motion": "stretches Ti–O"}, {"frequency_cm-1": 742, "symmetry": "Ag", "relative_intensity": null, "raman_active": true, "kinetic_energy": "O 90%", "motion": "stretches Ti–O"}, {"frequency_cm-1": 748, "symmetry": "Au (∥ b)", "relative_intensity": 3, "raman_active": false, "kinetic_energy": "O 89%", "motion": "stretches Ti–O"}, {"frequency_cm-1": 751, "symmetry": "Bg", "relative_intensity": null, "raman_active": true, "kinetic_energy": "O 84%, Ti 16%", "motion": "stretches Ti–O"}, {"frequency_cm-1": 761, "symmetry": "Bu (⊥ b)", "relative_intensity": 9, "raman_active": false, "kinetic_energy": "O 84%, Ti 16%", "motion": "stretches Ti–O"}, {"frequency_cm-1": 779, "symmetry": "Au (∥ b)", "relative_intensity": 2, "raman_active": false, "kinetic_energy": "O 86%", "motion": "stretches Ti–O"}, {"frequency_cm-1": 793, "symmetry": "Bg", "relative_intensity": null, "raman_active": true, "kinetic_energy": "O 88%", "motion": "stretches Ti–O"}, {"frequency_cm-1": 821, "symmetry": "Au (∥ b)", "relative_intensity": 6, "raman_active": false, "kinetic_energy": "O 90%", "motion": "stretches Ti–O"}, {"frequency_cm-1": 828, "symmetry": "Ag", "relative_intensity": null, "raman_active": true, "kinetic_energy": "O 86%", "motion": "stretches Ti–O"}, {"frequency_cm-1": 839, "symmetry": "Bg", "relative_intensity": null, "raman_active": true, "kinetic_energy": "O 80%, Ti 20%", "motion": "stretches Ti–O"}, {"frequency_cm-1": 840, "symmetry": "Bu (⊥ b)", "relative_intensity": 9, "raman_active": false, "kinetic_energy": "O 86%", "motion": "stretches Ti–O"}]}, "structure": {"cell": {"a": 7.545, "b": 14.091, "c": 9.939, "beta": 130.28}, "sites": [["Ba", "4e", 0.0344, 0.0823, 0.2346], ["Ti", "4e", 0.0239, 0.661, 0.6559], ["Ti", "4e", 0.2395, 0.1758, 0.6894], ["Ti", "4e", 0.295, 0.6611, 0.0512], ["Ti", "4e", 0.4764, 0.5095, 0.7314], ["Ti", "4e", 0.4906, 0.1743, 0.07], ["O", "4e", 0.0195, 0.6037, 0.84], ["O", "4e", 0.0123, 0.7477, 0.0063], ["O", "4e", 0.2114, 0.5716, 0.6713], ["O", "4e", 0.2346, 0.2394, 0.8709], ["O", "4e", 0.2474, 0.0871, 0.0254], ["O", "4e", 0.2666, 0.7412, 0.8749], ["O", "4e", 0.2809, 0.0833, 0.5835], ["O", "4e", 0.2991, 0.5909, 0.2281], ["O", "4e", 0.4799, 0.2412, 0.2428], ["O", "4e", 0.4988, 0.0979, 0.9119], ["O", "4e", 0.5063, 0.5745, 0.1065]], "relaxed_in": "r²SCAN", "starting_structure": "a measured one from the Crystallography Open Database"}, "ground_state": {"method": "r²SCAN", "program": "dft", "energy_above_hull_meV_per_atom": 1, "magnetic_order": "none"}, "notes_on_the_results": {"notes": ["The second strongest line, at 223 cm⁻¹, is 93% as strong as the strongest, so a small error could make them change places.", "The Born charges, as means over directions and each element's atoms, are 2.99 for Ba, 5.57 for Ti and −2.80 for O. A line's dipole needn't follow from the mean Born charges, since their principal values run from 3.87 to 7.96 for Ti and from −6.38 to −0.96 for O."]}, "run_times": {"this_property": ["r²SCAN DFPT Γ-point phonons, permittivity and Born charges with their ground state (68 atoms, 12 k-points, further k-points of its own for the field's response): 8.8 min on 16 vCPUs (AMD EPYC)."]}}